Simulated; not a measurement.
{"formula": "Hf2ON2", "space_group": "C2/c", "property": "Bader charges", "method": {"name": "r²SCAN, with Bader's analysis of the density", "program": "our DFT code", "known_error": "In our tests on over 100 crystals, our DFT code's and VASP's mean charges of an element differed by 0.01 e in the median, and by about 0.3 e at most, in perchlorates, where our DFT code's match a calculation with all the electrons."}, "notes": ["A Bader charge is not an oxidation state: in a salt it's usually smaller, and in an alloy it also counts how the atoms share the space.", "Our own script averages the atoms' charges, and gives any maximum of the density on a bond between two like atoms of a non-metal or metalloid to those atoms.", "The values leave out spin–orbit coupling.", "The remaining notes are on the crystal's structure and ground state.", "The gap in r²SCAN is typically 20 to 30% too narrow, by our tests."], "structure": {"cell": {"a": 9.471, "b": 5.442, "c": 14.57, "beta": 90.12}, "sites": [["Hf", "8f", 0.0016, 0.0052, 0.1427], ["Hf", "8f", 0.1761, 0.4987, 0.4759], ["Hf", "8f", 0.1772, 0.4952, 0.6902], ["O", "4e", 0, 0.6942, 0.25], ["O", "8f", 0.0109, 0.3484, 0.0821], ["N", "8f", 0.1478, 0.1492, 0.2485], ["N", "8f", 0.1613, 0.2031, 0.5821], ["N", "8f", 0.1867, 0.151, 0.9151]], "relaxed_in": "r²SCAN", "starting_structure": "a calculated one from the Materials Project"}, "values": {"mean_charges_e": {"Hf": 2.51, "O": -1.42, "N": -1.8}, "mean_basin_volumes_Å3": {"Hf": 10.7, "O": 12.9, "N": 14.2}}, "ground_state": {"method": "r²SCAN", "program": "our DFT code", "energy_above_hull_meV_per_atom": 76, "magnetic_order": "none"}, "notes_on_the_results": {"notes": ["The remaining notes are on the crystal's structure and ground state.", "The crystal lies 76 meV per atom above another structure of this formula, one from the Materials Project in space group P1."]}, "run_times": {"this_property": ["Our DFT code, r²SCAN single point with Bader charges (30 atoms, 120 k-points): 40 s on 16 vCPUs (Intel Xeon)."]}}